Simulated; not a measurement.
{"film": "amorphous In–Sn–Zn oxide (In:Sn:Zn = 3:1:2)", "defect": "a proton", "series": "Protons in whole cells of amorphous oxides, from film to film", "method": "Plane-wave PAW DFT in our DFT code, at the one k-point (¼, ¼, ¼) and at the film's own fixed lattice. r²SCAN found the structures, with the middle of a smooth cutoff at 330 eV in the searches and then at 540 eV. HSE06, DD-PBE0 and HISS are single points at those structures, at 510 eV. DD-PBE0 has 1/ε∞ = 0.251 of exact exchange, by the film's calculated ε∞, and HISS is a double range-separated hybrid. An even number of electrons was relaxed without spin, and then tested for a lower magnetic state in r²SCAN, but not in the hybrids. \"HSE06, relaxed\" has each structure converged again in HSE06. The search alone was at the k-point (½, ½, ½). A site is named by the metals about its O in the perfect film. The proton was relaxed from three starts on every O, and from more on the lower ones, with no anneal of the film. The hydride was relaxed in holes throughout the cell, and again about the lowest. A minimum or a hop wasn't kept if its atoms that move over 0.5 Å are 20 or more, and form a chain across the cell, and so join their own images. A glass can relax for good when it's disturbed. So at low or limiting minima the defect was undone and the film relaxed, and any gain of over 0.05 eV was added back there, and at each minimum that is nearer to that film than to the first. That test can miss a gain, so a low site may still owe some of its depth to one. It can also find a gain that a form hadn't taken, which puts that form too high. At −1, H was also searched throughout the cell as a hydroxyl beside two electrons that metals trap, mostly by drawing two metals together as the O between them made way, or by making room for a lone pair on any Sn, Sb or Ge. That search was at (¼, ¼, ¼), and passed over any form whose undoing left the glass itself lower. Each such form has its own correction for images. It had no hops, so how fast it arises is unknown. Hops between those minima were then tried in rounds, the likeliest to carry the flow first, by nudged elastic bands or from guessed saddles, and each saddle was converged and relaxed down both sides. It gets the lesser of their gains, and lies no lower than either. A converged elastic band also joins its own ends, at its top, and a low one that failed to was run longer, with twice the images. A band can step over a narrow saddle or a gain, or pass through a minimum or a hop that spans the cell, and so may join its ends too low. The search paired only minima whose O lie within 3.5 Å in the perfect film, and tried at most two hops between two O. But the film can shift two O together, so a last stage also allowed pairs whose O lie further apart, and any hop that was guessed to be low. It tried those that were likely to lower the way across, in up to six rounds. The long-range barrier is the top of the lowest way that was found from a site to its own periodic image, over the cell's lowest site, without the zero-point energy. The diffusivity D is that of one defect in equilibrium on the whole periodic network, as the mean of three axes. The search aims at the lowest way in any direction, so D is often that of one channel, which repeats from cell to cell. Rates are from harmonic transition-state theory with quantum modes and no thermal expansion, times Skodje and Truhlar's tunnelling factor for a parabolic barrier. A prefactor is one saddle's rate divided by exp(−barrier/kT), so it includes the zero-point energy, which the barrier leaves out. Every method's rate has r²SCAN's prefactor, in which any other mode within 15 cm⁻¹ of zero counts as 15. The modes are the whole cell's, at the search's settings. A site's share of the time includes its vibrations' free energy, and a rate from the lowest site counts only for that site's share. Only the sites and saddles that matter most were converged at 540 eV, and have their own hybrids and modes. The rest keep the search's energies, moved as those moved on average, though a hybrid can reorder them by a few tenths of an eV. A step's free energy is never taken as lower than that of either end. Where unconverged minima more than halved D in that way, the weightiest were converged too. A missed hop would make D too low, and a missed deeper site too high. A real film also has rarer and deeper sites than one cell, and other defects that trap, so fewer defects should move more slowly there. A formation energy has the Fermi level at the same method's conduction edge, with the atoms at rest, counts O from ½O₂ and H from ½H₂, and has Kumagai and Oba's correction for a charge's images, as the mean over the cell's converged structures at that charge. The level is the Fermi level at which the lowest forms that were found at the two charges tie, wherever they lie in the cell. It's counted from that edge, so one in the gap is negative. D at the edge is for the Fermi level at the conduction edge, if the proton freely becomes the cell's lowest hydride or, where that was searched, its lowest hydroxyl beside two trapped electrons, which are assumed not to move. It counts H's own three modes in each. A hydride can in fact hop, which may raise it by several decades where the (+1/−1) level is in the gap, while a lower form at −1 would lower it. A metal counts as bonded to O and to H within 2.65 and 2.45 Å for In, 2.6 and 2.35 Å for Sn and 2.5 and 2.25 Å for Zn. A bond to O is broken or made if it passes that by 0.15 Å on both sides.", "film's_making": "The film is modelled by 6 cubic and periodic cells of 145 atoms, with no surface and no hydrogen of their own. They're fully oxidised (In at +3, Sn at +4, Zn at +2), so no cation dopes them, and they have no carriers. A learned potential cooled each from a melt, at 30 K/ps from 1,900 to 700 K, at no pressure. Its cations began mixed at random, and cells so small can't show whether they would separate. r²SCAN relaxed the cells to zero pressure, though a cube keeps a shear stress, mostly of 1 to 2 GPa, and aged them: it put a vacancy (neutral, and +2) or a proton at each O, or a hydride beside each metal atom, relaxed, undid that and relaxed again, and kept forms that were over 0.04 eV lower with no O–O or metal–metal bond. A wider search can still find lower ones. A sputtered or ALD film isn't made so, and its structure may differ.", "known_errors": "The following tests are of the same methods in amorphous In–Ga–Zn oxides, and not in this film. In six cells of different compositions, r²SCAN's search went on with more starts at every O and about 70% more hops, but within its limits on which minima it pairs. That moved the barrier by at most 0.04 eV (3%), and D at 300 °C by at most 0.4 of a decade. An anneal by a learned potential, of 32 ps at up to 900 K, then led to a deeper site in two, by 0.12 and 0.18 eV (9 and 15% of the barrier, and about a decade in D), or in all six, by up to 0.5, if changes that span the cell count. In 14 cells the lowest site and the two weightiest saddles were converged again in a cell eight times as large, in r²SCAN at the lower cutoff and with no new search. The heights of 27 saddles moved by 0.12 eV (root mean square; 9% of the mean barrier), and by up to 0.3, while 1 didn't converge. None of those cells was of lowered density. Some of a site's depth in a hybrid may be a gain of the film's that r²SCAN lacks. The remaining tests were of single hops in such films. At the full cutoff and with opposite finite differences, 12 hops' r²SCAN prefactors moved by 0.08 of a decade (root mean square; 20%), but the harmonic approximation itself wasn't tested. At the same structures, 31 r²SCAN barriers differed in VASP by 0.05 eV (root mean square; 6%). Against the RPA at the same structures, 36 barriers of defects with H were on average 12% lower in r²SCAN, and 7 to 8% in HSE06 and DD-PBE0, while HISS's scattered by 12%. For 24 of bare vacancies, the root mean square difference was 5% in HSE06 and DD-PBE0, 10% in r²SCAN and 14% in HISS.", "lab_check": "Nothing that this method gives for defects in this film has been checked against measurements. Against six measured amorphous oxides with Sn or Mg, HSE06's gaps were on average 31% too narrow, and HISS's and DD-PBE0's 12 and 15% off (root mean squares). What follows is of the same method in oxides of In, Ga and Zn alone. For H⁺ in crystalline In₂O₃, HSE06's diffusivity at 450 °C was 6 times the measured one, within our bar of 30 times, but its activation energy was 44% (0.21 eV) too high, which misses our bar of 25%. In amorphous InGaZnO₄, HSE06's diffusivity (a geometric mean of eight cells) was off from four measured ones by a factor of 12 (from the logarithms' root mean square), within the bar of 30, being about 12 times too low at 100 °C and 19 times too high at 400. Its activation energy was 54% (0.44 eV) over the slope through those four, which misses the bar of 25%, and the other methods' were 46 to 68% over. The search was widened after the first comparison, in which HSE06 had a factor of 14 and 61%. The four are from one study, by way of a later paper's figure, of films rich in H whose ratio we took to be 1:1:1, and don't lie on one line: deuterium's slope up to 200 °C is 0.89 eV, and H's from 300 °C is 1.29. In crystalline ZnO, where we set no bar as measured slopes disagree, HSE06's diffusivity at 300 °C was about 85 times two measured ones, which traps may lower. Models of films' anneals and transistors' drift that were built on like calculations have missed their tests against measurements.", "cell": {"name": "cell 5", "atoms": "In30 Sn10 Zn20 O85", "side_Å": 12.29, "film's_density_g/cm³": 6.55, "defects_per_cm³": "5e+20"}, "search": "387 relaxations and 360 tried hops gave 379 minima and 264 saddles that were kept. Of those, 7 sites and 12 tops were converged at 540 eV and kept, which in r²SCAN at 300 °C have 93% of the defect's time and 85% of the resistance. The main ones are given.", "lowest_sites": [{"site": "O 134 (In2Zn)", "hydrogen": [{"nearest_O_Å": 0.999, "next_O_Å": 1.72, "between_those_O_Å": 2.7, "nearest_O's_metals": "Zn at 1.99 Å (4 O), In at 2.23 Å (6 O), In at 2.26 Å (6 O)", "Bader_charge_e": 0.61}], "film's_change": {"furthest_move": "Zn by 0.22 Å"}, "over_the_lowest_eV": {"r²SCAN": 0.0, "HSE06": 0.0, "DD-PBE0": 0.0, "HISS": 0.0, "HSE06, relaxed": 0.0}, "share_of_the_defect's_time_in_r²SCAN": {"100 °C": "6%", "400 °C": "3%"}}, {"site": "O 117 (InSnZn)", "hydrogen": [{"nearest_O_Å": 0.968, "next_O_Å": 2.21, "between_those_O_Å": 3.15, "nearest_O's_metals": "Zn at 2.07 Å (5 O), Sn at 2.08 Å (6 O)", "Bader_charge_e": 0.58}], "film's_change": {"furthest_move": "O by 1.34 Å", "move_over_0.5_Å": "9 O, 4 Zn and 1 In", "bonds_broken": "5 In–O and 5 Zn–O", "bonds_made": "5 In–O, 1 Sn–O and 7 Zn–O"}, "over_the_lowest_eV": {"r²SCAN": 0.01, "HSE06": 0.09, "DD-PBE0": 0.1, "HISS": 0.29, "HSE06, relaxed": 0.08}, "share_of_the_defect's_time_in_r²SCAN": {"100 °C": "62%", "400 °C": "27%"}}], "lowest_way_across_in_r²SCAN": {"steps": 20, "sites": "O 91 (InSnZn), O 125 (InZn3), O 78 (InZn3), O 62 (InSnZn), O 71 (InSn2), O 91 (InSnZn)"}, "limiting_steps": [{"step": "the proton moves to another O", "top": "a saddle", "sites": ["InSn2", "InSnZn"], "H_moves_Å": 0.65, "film's_change": {"furthest_move": "Zn by 0.30 Å"}, "hydrogen": [{"nearest_O_Å": 1.175, "next_O_Å": 1.24, "between_those_O_Å": 2.35, "nearest_O's_metals": "Zn at 1.96 Å (3 O), Sn at 2.17 Å (6 O), In at 2.18 Å (6 O)", "Bader_charge_e": 0.59}], "atoms_within_3.5_Å_of_the_moving_H_xyz": "H 0.00 0.00 0.00; O -0.92 0.04 -0.72; O 0.53 -0.04 1.12; Sn -1.66 -0.27 1.30; In 0.18 1.45 -1.97; Zn -0.98 -1.60 -1.81; O -1.11 -2.22 1.16; In 1.06 -2.36 0.88; Sn 2.51 0.71 0.85; O 0.57 -2.47 -1.29; O 2.13 1.68 -0.87; O 2.84 -1.19 0.06; O -0.33 3.03 -0.62; O -2.44 1.58 1.29; O 1.50 -0.11 -2.87; Zn 2.27 -1.62 -1.88", "imaginary_wavenumber_cm⁻¹": 629, "over_the_lowest_site_eV": {"r²SCAN": 1.24, "HSE06": 1.26, "DD-PBE0": 1.27, "HISS": 1.36, "HSE06, relaxed": 1.24}, "prefactor_from_r²SCAN's_lowest_site_THz": {"100 °C": 320.0, "200 °C": 180.0, "300 °C": 130.0, "400 °C": 99.0}, "share_of_the_network's_resistance_in_r²SCAN": {"100 °C": "31%", "400 °C": "23%"}, "sets_the_barrier_in": ["r²SCAN", "HSE06", "DD-PBE0", "HSE06, relaxed"]}, {"step": "the proton turns on its O", "top": "a saddle", "sites": ["InSn2"], "H_moves_Å": 1.35, "film's_change": {"furthest_move": "O by 0.62 Å", "move_over_0.5_Å": "1 O"}, "hydrogen": [{"nearest_O_Å": 0.974, "next_O_Å": 1.89, "between_those_O_Å": 2.59, "nearest_O's_metals": "Sn at 2.22 Å (6 O), Sn at 2.23 Å (6 O)", "Bader_charge_e": 0.56}], "atoms_within_3.5_Å_of_the_moving_H_xyz": "H 0.00 0.00 0.00; O 0.27 -0.37 0.86; O -1.31 -0.68 -1.17; Sn -1.87 -1.02 0.77; Sn 2.41 -0.05 0.39; O 1.90 0.84 -1.33; In -0.06 0.59 -2.42; O -0.52 2.21 -1.07; O 1.96 1.89 1.18; O -2.71 0.82 0.92; In -1.47 2.50 1.08; Zn 1.33 2.74 -0.62; O -1.19 -2.94 0.71; O 2.60 -1.97 -0.39; O -0.85 1.39 2.95; Zn -1.23 -2.33 -2.14; In 0.92 -3.27 0.38; In 1.22 0.92 3.08; O 2.54 -0.53 2.33", "imaginary_wavenumber_cm⁻¹": 222, "over_the_lowest_site_eV": {"r²SCAN": 1.15, "HSE06": 1.14, "DD-PBE0": 1.14, "HISS": 1.18, "HSE06, relaxed": 1.13}, "prefactor_from_r²SCAN's_lowest_site_THz": {"100 °C": 25.0, "200 °C": 26.0, "300 °C": 28.0, "400 °C": 29.0}, "share_of_the_network's_resistance_in_r²SCAN": {"100 °C": "27%", "400 °C": "17%"}}, {"step": "the proton turns on its O", "top": "a saddle", "sites": ["InSn2"], "H_moves_Å": 1.45, "film's_change": {"furthest_move": "In by 0.65 Å", "move_over_0.5_Å": "1 In", "bonds_made": "1 In–O"}, "hydrogen": [{"nearest_O_Å": 0.966, "next_O_Å": 2.22, "between_those_O_Å": 2.78, "nearest_O's_metals": "Sn at 2.16 Å (6 O), Sn at 2.23 Å (6 O)", "Bader_charge_e": 0.55}], "atoms_within_3.5_Å_of_the_moving_H_xyz": "H 0.00 0.00 0.00; O 0.16 -0.95 -0.04; O 1.82 1.25 0.26; O -0.85 0.78 1.97; Sn 2.30 -0.67 -0.57; In -1.57 1.94 0.13; Sn -1.89 -1.62 -0.26; In 1.27 0.29 2.25; O -0.61 1.60 -2.00; O -2.75 0.22 -0.07; O 1.84 0.26 -2.27; Zn 1.25 2.14 -1.59; O -1.47 -1.36 -2.22; O 2.47 -1.18 1.36; In -0.14 -0.07 -3.28; O 0.15 3.32 0.00", "imaginary_wavenumber_cm⁻¹": 235, "over_the_lowest_site_eV": {"r²SCAN": 1.2, "HSE06": 1.22, "DD-PBE0": 1.22, "HISS": 1.29, "HSE06, relaxed": 1.21}, "prefactor_from_r²SCAN's_lowest_site_THz": {"100 °C": 48.0, "200 °C": 50.0, "300 °C": 52.0, "400 °C": 54.0}, "share_of_the_network's_resistance_in_r²SCAN": {"100 °C": "18%", "400 °C": "6%"}}, {"step": "the proton moves to another O", "top": "a saddle", "sites": ["SnZn2", "InZn3"], "H_moves_Å": 1.16, "film's_change": {"furthest_move": "Zn by 0.72 Å", "move_over_0.5_Å": "2 Zn and 2 O", "bonds_broken": "1 Zn–O"}, "hydrogen": [{"nearest_O_Å": 1.177, "next_O_Å": 1.27, "between_those_O_Å": 2.34, "nearest_O's_metals": "Zn at 1.93 Å (4 O), Sn at 2.01 Å (6 O), Zn at 2.13 Å (5 O)", "Bader_charge_e": 0.6}], "atoms_within_3.5_Å_of_the_moving_H_xyz": "H 0.00 0.00 0.00; O -1.00 0.48 -0.40; O 0.56 -0.69 0.91; Zn -1.24 -1.56 0.14; Zn -1.07 1.19 1.40; O 1.31 1.30 -1.71; Zn 2.30 0.40 1.07; Sn -0.69 1.80 -1.89; In 1.65 -2.52 0.70; O 2.96 -1.06 -0.10; O -1.43 -2.23 -1.72; O -1.78 -0.22 2.62; O -0.22 3.36 -0.36; O -0.20 2.73 2.16", "imaginary_wavenumber_cm⁻¹": 929, "over_the_lowest_site_eV": {"r²SCAN": 1.24, "HSE06": 1.27, "DD-PBE0": 1.28, "HISS": 1.42, "HSE06, relaxed": 1.24}, "prefactor_from_r²SCAN's_lowest_site_THz": {"100 °C": 250.0, "200 °C": 100.0, "300 °C": 60.0, "400 °C": 42.0}, "share_of_the_network's_resistance_in_r²SCAN": {"100 °C": "0%", "400 °C": "0%"}, "sets_the_barrier_in": ["HISS"]}], "long-range_barrier_eV": {"r²SCAN": 1.24, "HSE06": 1.26, "DD-PBE0": 1.27, "HISS": 1.42, "HSE06, relaxed": 1.24}, "its_range_across_methods": {"eV": 0.18, "percent_of_their_mean": 14}, "that_barrier_plus_the_lowest_site's_formation_energy_eV": {"r²SCAN": -0.4, "HSE06": -0.25, "DD-PBE0": 0.06, "HISS": 0.24, "HSE06, relaxed": -0.23}, "level_(+1/−1)_between_the_lowest_forms,_with_H⁻_alone_at_−1,_from_the_conduction_edge_eV": {"r²SCAN": 1.45, "HSE06": 1.35, "DD-PBE0": 1.05, "HISS": 1.02, "HSE06, relaxed": 1.31}, "that_level_with_the_lower_of_H⁻_and_a_hydroxyl_beside_two_trapped_electrons_eV": {"r²SCAN": 0.99, "HSE06": 0.91, "DD-PBE0": 0.61, "HISS": 0.7, "HSE06, relaxed": 0.86}, "methods_agree_on_that_one's_sign": true, "note_on_it": "In r²SCAN it rests on a shallow trap, whose electrons the band may take in a larger cell.", "diffusivity": {"100 °C": {"log10_of_D_in_cm²/s": {"r²SCAN": -18.3, "HSE06": -17.7, "DD-PBE0": -17.7, "HISS": -19.2, "HSE06, relaxed": -17.7}, "range_in_decades": 1.5, "log10_of_D_at_the_edge": "the same", "proton's_over_deuteron's_in_r²SCAN": 1.9}, "200 °C": {"log10_of_D_in_cm²/s": {"r²SCAN": -15.0, "HSE06": -14.5, "DD-PBE0": -14.5, "HISS": -15.2, "HSE06, relaxed": -14.5}, "range_in_decades": 0.8, "log10_of_D_at_the_edge": "the same", "proton's_over_deuteron's_in_r²SCAN": 1.8}, "300 °C": {"log10_of_D_in_cm²/s": {"r²SCAN": -12.9, "HSE06": -12.5, "DD-PBE0": -12.5, "HISS": -12.7, "HSE06, relaxed": -12.5}, "range_in_decades": 0.5, "log10_of_D_at_the_edge": "the same", "proton's_over_deuteron's_in_r²SCAN": 1.7}, "400 °C": {"log10_of_D_in_cm²/s": {"r²SCAN": -11.5, "HSE06": -11.1, "DD-PBE0": -11.1, "HISS": -11.1, "HSE06, relaxed": -11.1}, "range_in_decades": 0.4, "log10_of_D_at_the_edge": "the same", "proton's_over_deuteron's_in_r²SCAN": 1.7}}, "Arrhenius_fit_of_D": {"activation_energy_eV": {"r²SCAN": 1.13, "HSE06": 1.1, "DD-PBE0": 1.1, "HISS": 1.35, "HSE06, relaxed": 1.1}, "log10_of_D0_in_cm²/s": {"r²SCAN": -3.0, "HSE06": -2.8, "DD-PBE0": -2.8, "HISS": -0.9, "HSE06, relaxed": -2.8}}, "notes": ["The defect was undone at 64 minima of charge +1, and the film gained under 0.05 eV at each.", "At 540 eV, 1 of the search's low minima became the same structure as another, which is counted once."], "run_times": ["rough r²SCAN relaxations of a search, in our DFT code, 70 runs (145 atoms): 28 to 449 s each on 4 vCPUs (AMD EPYC, Intel Xeon).", "rough r²SCAN searches for saddles, from guesses or nudged elastic bands, with their descents, in our DFT code, 360 runs (146 atoms): 71 to 5,813 s each on 4 vCPUs (AMD EPYC, Intel Xeon).", "r²SCAN relaxation and single point, in our DFT code, 8 runs (146 atoms): 305 to 748 s each on 8 vCPUs (AMD EPYC, Intel Xeon).", "single points in HSE06, DD-PBE0, HISS, with the search for lower states, in our DFT code, 20 runs (146 atoms): 36 to 73 s each on one H100.", "HSE06 relaxation and single point, in our DFT code, 8 runs (146 atoms): 21 to 44 s each on one H100.", "the whole cell's rough r²SCAN force constants, by finite differences, in our DFT code, 20 runs (146 atoms): 105 to 190 s each on one H100.", "r²SCAN saddle search and single point, in our DFT code, 12 runs (146 atoms): 171 to 723 s each on 8 vCPUs (AMD EPYC, Intel Xeon).", "HSE06 saddle search and single point, in our DFT code, 12 runs (146 atoms): 26 to 34 s each on one H100.", "the molecule H₂ in each method, in our DFT code (2 atoms): 128 s on 8 vCPUs (AMD EPYC)."]}